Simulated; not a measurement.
{"series": "the reactions of one O vacancy (at O214, a vacancy of O) in a stack of amorphous Al₂O₃ on amorphous InGaZnO₄, by the reagent", "what_changes": "the reagent", "about": "These values are gathered from the members' own records, and the series may have further members that aren't given here. A pair of members is compared in the methods that have both. The methods disagree on it if two put it in opposite orders, each by more than any stated margin, and it's otherwise too close to tell if one is within that margin. Signs are counted likewise. A percentage is null where the mean size is within the margin. Agreement between methods doesn't show that they're right.", "quantities": [{"quantity": "the barrier from the start, in eV", "methods_and_checks": [{"for": ["H that leaves", "a proton that strips its H"], "about": "Plane-wave PAW DFT, with waves that fade out about a cutoff of 510 eV and end at 561, the one k-point (¼, ¼, ¼) and 0.01 eV of Gaussian smearing. A learned potential proposed each route, and r²SCAN and HSE06 each relaxed its ends and its elastic band, unless a member's note says otherwise. The other hybrids are single points on HSE06's path, and the other functionals on r²SCAN's. Each member has its own lowest route, so the partner atoms can differ, as well as what the series changes. A route has a start and an end. Each is this route's own local minimum, with the reactants or the products side by side, and their lowest form can lie well under it. Against 10 measured activation energies of H₂'s reaction with dangling bonds and of the H's loss, with zero-point terms, HSE06 was 0.35 eV off on average (16% of their size). That missed our marks, but beat predicting no change between like cases. The others' mean misses were: HISS 0.36 eV (17%), r²SCAN 0.39 eV (18%). At the Si and Ge of a channel, its barriers counted from H₂ in the gas were on average 0.33 eV too low (21%), and its energies to free an H atom 0.48 eV too high (18%). Some of the measured barriers count from H₂ dissolved in the oxide, which could move that first error by 0.1 eV (6%) either way. Those are all in Si, SiGe, SiC or SiO₂, and no other material's, passivant's or step's energy was checked."}, {"for": ["H₂"], "about": "Plane-wave PAW DFT, with waves that fade out about a cutoff of 510 eV and end at 561, the one k-point (¼, ¼, ¼) and 0.01 eV of Gaussian smearing. A learned potential proposed each route, and r²SCAN and HSE06 each relaxed its ends and its elastic band, unless a member's note says otherwise. The other hybrids are single points on HSE06's path, and the other functionals on r²SCAN's. Each member has its own lowest route, so the partner atoms can differ, as well as what the series changes. A route has a start and an end. Each is this route's own local minimum, with the reactants or the products side by side, and their lowest form can lie well under it. A site alone was relaxed once from the clean stack's structure, with no search for lower forms. Against 10 measured activation energies of H₂'s reaction with dangling bonds and of the H's loss, with zero-point terms, HSE06 was 0.35 eV off on average (16% of their size). That missed our marks, but beat predicting no change between like cases. The others' mean misses were: HISS 0.36 eV (17%), r²SCAN 0.39 eV (18%). At the Si and Ge of a channel, its barriers counted from H₂ in the gas were on average 0.33 eV too low (21%), and its energies to free an H atom 0.48 eV too high (18%). Some of the measured barriers count from H₂ dissolved in the oxide, which could move that first error by 0.1 eV (6%) either way. Those are all in Si, SiGe, SiC or SiO₂, and no other material's, passivant's or step's energy was checked."}], "members": [{"member": "H that leaves", "note": "The step is H in the O vacancy → the vacancy + H on a nearby anion, in a cell of charge +1. In r²SCAN another route's end, with the products placed otherwise, lies 0.77 eV under this one's, so the barrier from there is that much higher.", "HSE06": 1.53, "HISS": 1.62, "r²SCAN": 1.58}, {"member": "H₂", "note": "The step is the O vacancy + H₂ → 2 H on its cations. In HSE06 and r²SCAN the start's H₂ is stretched, so it is bound to the site and not free. In HSE06 and r²SCAN the start lies under 0.03 eV below the top, and so is hardly a minimum.", "HSE06": 0.02, "HISS": 0.01, "r²SCAN": 0.01, "r²SCAN+rVV10": 0.01, "RPBE": 0.05}, {"member": "a proton that strips its H", "note": "The step is H in the O vacancy + H on a nearby anion → the vacancy + H₂, in a cell of charge +2.", "HSE06": 1.62, "HISS": 1.66, "r²SCAN": 1.55}], "agreement": {"margin": 0.05, "all methods": {"on_each_member's_sign": {"agree": 2, "disagree": 0, "too_close_to_tell": 1}, "on_each_pair's_order": {"agree": 2, "disagree": 0, "too_close_to_tell": 1}}, "HISS against HSE06": {"on_each_member's_sign": {"agree": 2, "disagree": 0, "too_close_to_tell": 1}, "on_each_pair's_order": {"agree": 2, "disagree": 0, "too_close_to_tell": 1}, "mean_difference": 0.04, "mean_absolute_difference_as_percent_of_the_mean_size": 4.4, "mean_absolute_difference_in_changes_between_members_as_percent_of_their_mean_size": 6.3}, "r²SCAN against HSE06": {"on_each_member's_sign": {"agree": 2, "disagree": 0, "too_close_to_tell": 1}, "on_each_pair's_order": {"agree": 2, "disagree": 0, "too_close_to_tell": 1}, "mean_difference": -0.01, "mean_absolute_difference_as_percent_of_the_mean_size": 4.1, "mean_absolute_difference_in_changes_between_members_as_percent_of_their_mean_size": 7.5}}}, {"quantity": "the reverse barrier, in eV", "methods_and_checks": [{"for": ["H that leaves", "a proton that strips its H"], "about": "Plane-wave PAW DFT, with waves that fade out about a cutoff of 510 eV and end at 561, the one k-point (¼, ¼, ¼) and 0.01 eV of Gaussian smearing. A learned potential proposed each route, and r²SCAN and HSE06 each relaxed its ends and its elastic band, unless a member's note says otherwise. The other hybrids are single points on HSE06's path, and the other functionals on r²SCAN's. Each member has its own lowest route, so the partner atoms can differ, as well as what the series changes. A route has a start and an end. Each is this route's own local minimum, with the reactants or the products side by side, and their lowest form can lie well under it. Against 10 measured activation energies of H₂'s reaction with dangling bonds and of the H's loss, with zero-point terms, HSE06 was 0.35 eV off on average (16% of their size). That missed our marks, but beat predicting no change between like cases. The others' mean misses were: HISS 0.36 eV (17%), r²SCAN 0.39 eV (18%). At the Si and Ge of a channel, its barriers counted from H₂ in the gas were on average 0.33 eV too low (21%), and its energies to free an H atom 0.48 eV too high (18%). Some of the measured barriers count from H₂ dissolved in the oxide, which could move that first error by 0.1 eV (6%) either way. Those are all in Si, SiGe, SiC or SiO₂, and no other material's, passivant's or step's energy was checked."}, {"for": ["H₂"], "about": "Plane-wave PAW DFT, with waves that fade out about a cutoff of 510 eV and end at 561, the one k-point (¼, ¼, ¼) and 0.01 eV of Gaussian smearing. A learned potential proposed each route, and r²SCAN and HSE06 each relaxed its ends and its elastic band, unless a member's note says otherwise. The other hybrids are single points on HSE06's path, and the other functionals on r²SCAN's. Each member has its own lowest route, so the partner atoms can differ, as well as what the series changes. A route has a start and an end. Each is this route's own local minimum, with the reactants or the products side by side, and their lowest form can lie well under it. A site alone was relaxed once from the clean stack's structure, with no search for lower forms. Against 10 measured activation energies of H₂'s reaction with dangling bonds and of the H's loss, with zero-point terms, HSE06 was 0.35 eV off on average (16% of their size). That missed our marks, but beat predicting no change between like cases. The others' mean misses were: HISS 0.36 eV (17%), r²SCAN 0.39 eV (18%). At the Si and Ge of a channel, its barriers counted from H₂ in the gas were on average 0.33 eV too low (21%), and its energies to free an H atom 0.48 eV too high (18%). Some of the measured barriers count from H₂ dissolved in the oxide, which could move that first error by 0.1 eV (6%) either way. Those are all in Si, SiGe, SiC or SiO₂, and no other material's, passivant's or step's energy was checked."}], "members": [{"member": "H that leaves", "note": "The step is H in the O vacancy → the vacancy + H on a nearby anion, in a cell of charge +1. In r²SCAN another route's end, with the products placed otherwise, lies 0.77 eV under this one's, so the barrier from there is that much higher.", "HSE06": 0.6, "HISS": 0.59, "r²SCAN": 0.52}, {"member": "H₂", "note": "The step is the O vacancy + H₂ → 2 H on its cations. In HSE06 and r²SCAN the start's H₂ is stretched, so it is bound to the site and not free. In HSE06 and r²SCAN the start lies under 0.03 eV below the top, and so is hardly a minimum.", "HSE06": 0.96, "HISS": 1.06, "r²SCAN": 0.99, "r²SCAN+rVV10": 0.99, "RPBE": 1.09}, {"member": "a proton that strips its H", "note": "The step is H in the O vacancy + H on a nearby anion → the vacancy + H₂, in a cell of charge +2.", "r²SCAN": 0.08}]}, {"quantity": "the reaction energy, in eV", "methods_and_checks": [{"for": ["H that leaves", "a proton that strips its H"], "about": "Plane-wave PAW DFT, with waves that fade out about a cutoff of 510 eV and end at 561, the one k-point (¼, ¼, ¼) and 0.01 eV of Gaussian smearing. A learned potential proposed each route, and r²SCAN and HSE06 each relaxed its ends and its elastic band, unless a member's note says otherwise. The other hybrids are single points on HSE06's path, and the other functionals on r²SCAN's. Each member has its own lowest route, so the partner atoms can differ, as well as what the series changes. A route has a start and an end. Each is this route's own local minimum, with the reactants or the products side by side, and their lowest form can lie well under it. Against 10 measured activation energies of H₂'s reaction with dangling bonds and of the H's loss, with zero-point terms, HSE06 was 0.35 eV off on average (16% of their size). That missed our marks, but beat predicting no change between like cases. The others' mean misses were: HISS 0.36 eV (17%), r²SCAN 0.39 eV (18%). At the Si and Ge of a channel, its barriers counted from H₂ in the gas were on average 0.33 eV too low (21%), and its energies to free an H atom 0.48 eV too high (18%). Some of the measured barriers count from H₂ dissolved in the oxide, which could move that first error by 0.1 eV (6%) either way. Those are all in Si, SiGe, SiC or SiO₂, and no other material's, passivant's or step's energy was checked."}, {"for": ["H₂"], "about": "Plane-wave PAW DFT, with waves that fade out about a cutoff of 510 eV and end at 561, the one k-point (¼, ¼, ¼) and 0.01 eV of Gaussian smearing. A learned potential proposed each route, and r²SCAN and HSE06 each relaxed its ends and its elastic band, unless a member's note says otherwise. The other hybrids are single points on HSE06's path, and the other functionals on r²SCAN's. Each member has its own lowest route, so the partner atoms can differ, as well as what the series changes. A route has a start and an end. Each is this route's own local minimum, with the reactants or the products side by side, and their lowest form can lie well under it. A site alone was relaxed once from the clean stack's structure, with no search for lower forms. Against 10 measured activation energies of H₂'s reaction with dangling bonds and of the H's loss, with zero-point terms, HSE06 was 0.35 eV off on average (16% of their size). That missed our marks, but beat predicting no change between like cases. The others' mean misses were: HISS 0.36 eV (17%), r²SCAN 0.39 eV (18%). At the Si and Ge of a channel, its barriers counted from H₂ in the gas were on average 0.33 eV too low (21%), and its energies to free an H atom 0.48 eV too high (18%). Some of the measured barriers count from H₂ dissolved in the oxide, which could move that first error by 0.1 eV (6%) either way. Those are all in Si, SiGe, SiC or SiO₂, and no other material's, passivant's or step's energy was checked."}], "members": [{"member": "H that leaves", "note": "The step is H in the O vacancy → the vacancy + H on a nearby anion, in a cell of charge +1. In r²SCAN another route's end, with the products placed otherwise, lies 0.77 eV under this one's, so the barrier from there is that much higher.", "HSE06": 0.93, "HISS": 1.03, "r²SCAN": 1.06}, {"member": "H₂", "note": "The step is the O vacancy + H₂ → 2 H on its cations. In HSE06 and r²SCAN the start's H₂ is stretched, so it is bound to the site and not free. In HSE06 and r²SCAN the start lies under 0.03 eV below the top, and so is hardly a minimum.", "HSE06": -0.94, "HISS": -1.05, "r²SCAN": -0.99, "r²SCAN+rVV10": -0.98, "RPBE": -1.04}, {"member": "a proton that strips its H", "note": "The step is H in the O vacancy + H on a nearby anion → the vacancy + H₂, in a cell of charge +2.", "HSE06": 1.46, "HISS": 1.5, "r²SCAN": 1.47}], "agreement": {"margin": 0.05, "all methods": {"on_each_member's_sign": {"agree": 3, "disagree": 0}, "on_each_pair's_order": {"agree": 3, "disagree": 0}}, "HISS against HSE06": {"on_each_member's_sign": {"agree": 3, "disagree": 0}, "on_each_pair's_order": {"agree": 3, "disagree": 0}, "mean_difference": 0.01, "mean_absolute_difference_as_percent_of_the_mean_size": 7.5, "mean_absolute_difference_in_changes_between_members_as_percent_of_their_mean_size": 8.8}, "r²SCAN against HSE06": {"on_each_member's_sign": {"agree": 3, "disagree": 0}, "on_each_pair's_order": {"agree": 3, "disagree": 0}, "mean_difference": 0.03, "mean_absolute_difference_as_percent_of_the_mean_size": 5.7, "mean_absolute_difference_in_changes_between_members_as_percent_of_their_mean_size": 7.5}}}]}